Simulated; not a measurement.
{"formula": "Li5PuSe4", "space_group": "Immm", "property": "Bader charges", "method": {"name": "r²SCAN, with Bader's analysis of the density", "program": "our DFT code", "known_error": "In our tests on over 100 crystals, our DFT code's and VASP's mean charges of an element differed by 0.01 e in the median, and by about 0.3 e at most, in perchlorates, where our DFT code's match a calculation with all the electrons."}, "notes": ["Sites are numbered by element in the order of the structure's list, and are given only where an element's atoms differ by 0.05 e or more.", "A Bader charge is not an oxidation state: in a salt it's usually smaller, and in an alloy it also counts how the atoms share the space.", "Our own script averages the atoms' charges, and gives any maximum of the density on a bond between two like atoms of a non-metal or metalloid to those atoms.", "The values leave out spin–orbit coupling.", "The remaining notes are on the crystal's structure and ground state.", "A partly filled 5f shell has several states in r²SCAN, and a calculation can end in one that is up to 0.1 eV per atom above the lowest, with another gap and another ranking of the magnetic orders.", "r²SCAN puts the filled 5f levels of plutonium too high and the empty ones too low, so the real gap may be much wider than r²SCAN's.", "With spin–orbit coupling a gap in r²SCAN is usually too narrow, so it needn't be nearer the real one than the gap without.", "r²SCAN can choose the wrong magnetic order, or give one to a crystal that really has none."], "caution": "The crystal's structure or ground state is in some doubt; see the notes after the results.", "structure": {"cell": {"a": 4.162, "b": 7.476, "c": 14.02}, "sites": [["Li", "2a", 0, 0, 0], ["Li", "8l", 0, 0.2078, 0.3201], ["Pu", "2d", 0.5, 0, 0.5], ["Se", "4h", 0, 0.2675, 0.5], ["Se", "4j", 0.5, 0, 0.2872]], "relaxed_in": "r²SCAN", "starting_structure": "a calculated one from the Alexandria database"}, "values": {"mean_charges_e": {"Li": 0.89, "Pu": 1.7, "Se": -1.53}, "charges_of_unlike_sites_e": {"Se1": -1.45, "Se2": -1.62}, "mean_basin_volumes_Å3": {"Li": 4.0, "Pu": 21.1, "Se": 44.1}}, "ground_state": {"method": "r²SCAN", "program": "our DFT code", "energy_above_hull_meV_per_atom": 39, "magnetic_order": "antiferromagnetic"}, "notes_on_the_results": {"notes": ["The remaining notes are on the crystal's structure and ground state.", "The ground state's moments on plutonium are the spins alone, without the orbital moments that spin–orbit coupling brings. The real moments on plutonium, and their order, may be quite different, or they may vanish."]}, "run_times": {"this_property": ["Our DFT code, r²SCAN single point with Bader charges (20 atoms, 96 k-points, spin-polarised): 39 s on 16 vCPUs (Intel Xeon)."]}}